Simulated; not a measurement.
{"formula": "YAsS", "space_group": "Pnma", "property": "surface energy and work function", "of": {"face": "(0 1 0)", "termination": "YAsS, with YAsS at 1.91 Å beneath it as cut"}, "method": {"name": "r²SCAN on a slab", "program": "dft", "known_error": "In our r²SCAN tests, work functions were 0.2 eV too low on average and up to 0.7 (37 faces of 16 crystals), and five elements' mean surface energies within 21% of measurement; compounds' are untested."}, "notes": ["The surface stress is rough: in our test on one face of a metal, it went from 0.8 to 1.9 N/m with the mesh and the thickness.", "The cut breaks 12.2 Y–S (2.79 to 2.81 Å), 6.1 As–As (2.54 to 2.89 Å) and 6.1 Y–As (3.15 Å) bonds per nm², for the two new faces together.", "The slab is bare and stoichiometric. A learned potential (PET-OMat) chose its cut and starting positions, from which r²SCAN relaxed it. A reconstruction may have been missed, and no other thickness was tried."], "caution": "Some of these results are doubtful; see the notes after them.", "structure": {"cell": {"a": 17.017, "b": 3.816, "c": 3.847}, "sites": [["Y", "4c", 0.1457, 0.25, 0.2354], ["As", "4c", 0.0013, 0.25, 0.7179], ["S", "4c", 0.313, 0.25, 0.2379]], "relaxed_in": "r²SCAN", "starting_structure": "a calculated one from the Open Quantum Materials Database", "slab": {"atoms": 36, "thickness_A": 11.4, "surface_cell": {"a": 3.85, "b": 17.02, "gamma": 90.0}}}, "values": {"surface_energy_J_per_m2": 1.01, "work_function_eV": null, "tensile_surface_stress_averaged_over_directions_N_per_m": 0.8, "outer_atoms_move_out_from_slab_middle_A": {"Y": -0.33, "As": 0.09, "S": 0.17}}, "ground_state": {"method": "r²SCAN", "program": "dft", "energy_above_hull_meV_per_atom": 0, "magnetic_order": "none"}, "notes_on_the_results": {"notes": ["The crystal has next to no gap, but the slab has one of 0.47 eV, and its Fermi level is taken at the middle of that. So its levels are unreliable, and aren't given as values.", "The remaining notes are on the crystal's structure and ground state.", "The ground state's bands, in r²SCAN, touch or overlap only slightly, and that functional can close a real gap."]}, "run_times": {"this_property": ["The learned potential PET-OMat, first guess at the structure, which DFT may not use (12 atoms): 15 s on 4 vCPUs (AMD EPYC).", "The learned potential PET-OMat, screening and relaxations of candidate slabs, 3 runs (at most 128 atoms): from 59 s (1 face) to 3.2 min (12 faces) on 16 vCPUs, summing to 5.2 min.", "r²SCAN relaxation in a fixed cell, 3 runs (cell with vacuum, 6 steps): from 21 s (12 atoms, 100 k-points) to 55 s (36 atoms, 30 k-points) on 16 vCPUs (AMD EPYC), summing to 2.1 min.", "r²SCAN single point, 6 runs: from 20 s (12 atoms, 900 k-points) to 60 s (36 atoms, 60 k-points, cell with vacuum) on 16 vCPUs, summing to 3.6 min.", "r²SCAN single point with band energies, 3 runs (cell with vacuum): from 31 s (12 atoms, 225 k-points, bands at 39 k-points) to 74 s (36 atoms, 60 k-points, bands at 21 k-points) on 16 vCPUs (AMD EPYC), summing to 2.9 min.", "Together these used 3.7 vCPU-hours.", "These runs were for 3 cuts of its faces together."]}}